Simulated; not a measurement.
{"reaction": "MoCl6 + NH3 → MoCl5(NH2) + HCl", "what": "Exchange of Cl in molybdenum hexachloride with NH3, in the gas", "ligands": {"NH2": "amido"}, "about": "Each species is calculated as one uncharged molecule in vacuum, in its lowest form found, whatever its form in a real solid, liquid or vapour. Molecules are chosen to fill series, and some have never been made.", "series": ["Exchange of X in MoX6 with NH3, in the gas", "Exchange of Cl in MoCl6 with a co-reactant, in the gas"], "method": {"program": "The DFT code, in Gaussian basis sets, with all electrons and scalar relativity (X2C).", "structures": "Shapes, conformers and spins were searched with the learned potential OrbMol-v2. The lowest few of each spin were then relaxed in PBE0-D3(BJ), which also gave the harmonic vibrations. That used x2c-TZVPPall on C and H, and the energies' basis on other atoms.", "energies": "Single points on those structures, each with a search for lower electronic states, in x2c-TZVPPall (quadruple zeta from K on) with added diffuse functions, and with no counterpoise correction. Open shells are unrestricted, and so is a singlet where that lowers it. Each species has the spin that is lowest in ωB97M-V, which is the main method. ωB97M(2) is a double hybrid.", "CCSD(T)": "On restricted Hartree–Fock orbitals, in x2c-TZVPPall, plus MP2's change on going to x2c-QZVPPall with added diffuse functions. Hf to Hg instead have cc-pwCVTZ-PP and cc-pwCVQZ-PP, with core potentials. The valence is correlated, with any shells just under it, and the rest is frozen. It isn't extrapolated to a complete basis.", "thermal_terms": "An ideal gas at 1 bar, of rigid rotors with PBE0-D3(BJ)'s unscaled harmonic vibrations. The entropy of modes under about 100 cm⁻¹ is damped by Grimme's formula. Only one conformer counts, so entropies and free energies of floppy molecules are rough. All the methods share these terms, and the spin–orbit shift.", "charges_and_bond_orders": "Intrinsic charges and spin populations come from the DFT code's own form of intrinsic atomic orbitals, and bond orders are Wiberg–Mayer indices in similar orbitals.", "spin_orbit_coupling": "Its shift is that of self-consistent two-component PBE0, in a triple-zeta basis with spin–orbit core potentials on heavy atoms. A light degenerate radical has its first-order lowering instead, and a free F, Cl or Br atom has its hydride's shift plus that lowering (an atom's from the DFT code's built-in PBE atom)."}, "check_against_measurements": "This reaction counts as unchecked, as the check had too few cases like it. On 30 measured exchange enthalpies (nearly all the mean, per ligand, of replacing all of a centre's halides, methyls or hydrides with HF or water), ωB97M-V is off by a mean of 5 kJ/mol (11%), and passes the marks that were set beforehand.", "check_of_the_search": "Of 139 random reactions that were searched again, with 2.5 times the effort and other random starts, 0 of 263 species and 2 of 32 saddles came out over 4 kJ/mol lower. The largest fall in a barrier was 41 kJ/mol (13%). The reaction enthalpies moved by a mean of 0.1 kJ/mol (0.04%). That leaves out 1 whose repeat hadn't ended.", "products_less_reactants": {"enthalpy_at_298_K_kJ_per_mol": {"ωB97M-V": -17.6, "PBE0-D3(BJ)": 0.0, "r²SCAN-D4": 9.9, "ωB97M(2)": -13.0, "CCSD(T)": -25.1}, "agreement": "The 5 values disagree on its sign. They span 35 kJ/mol, or 199% of ωB97M-V's.", "its_parts_kJ_per_mol": {"ωB97M-V electronic energy": -10.3, "spin–orbit shift": 0.0, "PBE0-D3(BJ) zero-point energy": -6.0, "heating to 298 K": -1.2}, "PBE0-D3(BJ)_entropy_at_298_K_J_per_mol_K": 18, "ωB97M-V_Gibbs_energy_at_1_bar_kJ_per_mol": {"298 K": -23, "500 K": -27, "700 K": -32}, "D3(BJ)_dispersion's_part_of_PBE0's_value_kJ_per_mol": 0.7}, "barrier": {"path": "One step, in the reactant's spin, in which one molecule of the co-reactant binds to the centre, and passes a hydrogen to the leaving ligand's donor atom. No other mechanism was searched, and one may be faster. Any complex of the two reactants isn't calculated here. Where a Lewis acid meets a base such as NH3 or H2O, the barrier from their complex can be higher by 100 kJ/mol or more.", "search": "It's the lowest found in 16 tries with the learned potential OrbMol-v2, refined in PBE0-D3(BJ). It was followed downhill to both sides in PBE0-D3(BJ) too.", "check_against_measurements": "This kind of step is unchecked, as the check had no such case. A check on 9 measured activation energies (of β-hydride elimination from alkyls of B, Al and Ga, and of the decay of SiH4, Si2H6 and GeH4) missed its marks, as only 5 gave a saddle in PBE0. With ωB97M-V added for such saddles, 9 of the same cases give one, and ωB97M-V is off by a mean of 10 kJ/mol (6.3%), and most on Si2H6, whose saddle lies under its products. Its changes between like molecules are 83% off, and too few are clear for a verdict.", "from_the_separate_reactants_to_the_saddle_without_tunnelling": {"enthalpy_at_298_K_kJ_per_mol": {"ωB97M-V": 49.8, "PBE0-D3(BJ)": 47.6, "r²SCAN-D4": 48.2, "ωB97M(2)": 56.7, "CCSD(T)": 53.0}, "agreement": "The 5 values agree on its sign. They span 9 kJ/mol, or 18% of ωB97M-V's.", "its_parts_kJ_per_mol": {"ωB97M-V electronic energy": 52.0, "spin–orbit shift": -0.2, "PBE0-D3(BJ) zero-point energy": 4.1, "heating to 298 K": -6.1}, "PBE0-D3(BJ)_entropy_at_298_K_J_per_mol_K": -132, "ωB97M-V_Gibbs_energy_at_1_bar_kJ_per_mol": {"298 K": 89, "500 K": 117, "700 K": 144}, "D3(BJ)_dispersion's_part_of_PBE0's_value_kJ_per_mol": -12.6}, "saddle_in_PBE0-D3(BJ)": {"imaginary_wavenumber_cm⁻¹": 249, "breaking": [{"bond": "N–H", "length_Å": 1.126, "order": 0.59}, {"bond": "Mo–Cl", "length_Å": 3.612, "order": 0.22}], "forming": [{"bond": "Cl–H", "length_Å": 1.708, "order": 0.31}, {"bond": "Mo–N", "length_Å": 2.146, "order": 0.62}], "moving_hydrogen's_intrinsic_charge_e": 0.28, "centre's_intrinsic_charge_e": 1.29, "atoms_Å": "Mo 0.000 0.000 0.000; Cl -0.778 -1.359 1.602; Cl -1.197 1.684 0.893; Cl 1.807 -1.397 -0.571; Cl -0.146 0.982 -2.006; Cl 1.753 1.065 0.976; Cl -3.455 -0.479 -0.936; N -0.874 -1.570 -1.173; H -1.959 -1.267 -1.172; H -0.509 -1.596 -2.117; H -0.755 -2.482 -0.748"}}, "rates": {"method": "Transition-state theory for this one path, with no tunnelling or recrossing, for a free precursor molecule in 100 Pa of the co-reactant. It's capped where the step or its reverse would outrun the collisions of hard spheres 5 Å across. Where the two bind by over about 90 kJ/mol, most of the precursor can be held as their complex, and reacts more slowly than this. It's the forward rate alone, in the high-pressure limit, so a small molecule at a reactor's pressure can be far slower, and a surface far faster. The rates aren't checked against measurements, and an error of 10 kJ/mol changes one 8-fold at 300 °C. The methods share their entropies, whose error can be tenfold too, and isn't in the spread.", "200 °C": {"log10_of_the_rate_per_s": {"ωB97M-V": -2.5, "PBE0-D3(BJ)": -2.2, "r²SCAN-D4": -2.3, "ωB97M(2)": -3.2, "CCSD(T)": -2.8}, "spread_across_methods_in_powers_of_ten": 1.0, "in_ωB97M-V": {"set_by": "the saddle", "ΔH_kJ_per_mol": 49, "log10_of_the_prefactor_of_exp(−ΔH/RT)_per_s": 2.9}}, "300 °C": {"log10_of_the_rate_per_s": {"ωB97M-V": -1.5, "PBE0-D3(BJ)": -1.3, "r²SCAN-D4": -1.3, "ωB97M(2)": -2.1, "CCSD(T)": -1.8}, "spread_across_methods_in_powers_of_ten": 0.8, "in_ωB97M-V": {"set_by": "the saddle", "ΔH_kJ_per_mol": 49, "log10_of_the_prefactor_of_exp(−ΔH/RT)_per_s": 3.0}}, "400 °C": {"log10_of_the_rate_per_s": {"ωB97M-V": -0.7, "PBE0-D3(BJ)": -0.6, "r²SCAN-D4": -0.6, "ωB97M(2)": -1.3, "CCSD(T)": -1.0}, "spread_across_methods_in_powers_of_ten": 0.7, "in_ωB97M-V": {"set_by": "the saddle", "ΔH_kJ_per_mol": 50, "log10_of_the_prefactor_of_exp(−ΔH/RT)_per_s": 3.1}}}, "species": [{"species": "MoCl6", "name": "molybdenum hexachloride", "formula": "Cl6Mo", "spin": "singlet", "starts_relaxed": {"by the learned potential": 16, "by DFT, until clearly higher": 3}, "in_PBE0-D3(BJ)": {"bonds_to_the_centre": [{"ligand": "Cl", "count": 6, "distances_Å": {"Mo–Cl": 2.278}, "bond_order": 0.94, "relaxed_force_constant_N_per_m": 203, "ligand's_intrinsic_charge_e": -0.21}], "angles_degrees": {"Cl–Mo–Cl": [90, 180]}, "centre's_charge_e": {"intrinsic": 1.27, "Bader": 2.34}, "dipole_moment_D": 0.01, "highest_filled_level_eV": -9.11, "orbital_gap_eV": 3.33, "zero_point_energy_kJ_per_mol": 21.2, "entropy_at_298_K_J_per_mol_K": 411, "strongest_harmonic_infrared_bands_[cm⁻¹,km/mol]": [[176, 68], [393, 678]], "atoms_Å": "Mo 0.000 0.000 0.000; Cl -0.511 -1.759 1.354; Cl -1.086 1.411 1.422; Cl 1.084 -1.410 -1.423; Cl 0.512 1.758 -1.356; Cl 1.937 0.326 1.153; Cl -1.937 -0.325 -1.155"}}, {"species": "NH3", "name": "ammonia", "formula": "H3N", "smiles": "N", "spin": "singlet"}, {"species": "MoCl5(NH2)", "name": "amidopentachloromolybdenum", "formula": "H2Cl5MoN", "spin": "singlet", "starts_relaxed": {"by the learned potential": 24, "by DFT, until clearly higher": 2}, "in_PBE0-D3(BJ)": {"bonds_to_the_centre": [{"ligand": "Cl", "count": 1, "distances_Å": {"Mo–Cl": 2.28}, "bond_order": 0.91, "relaxed_force_constant_N_per_m": 179, "ligand's_intrinsic_charge_e": -0.24}, {"ligand": "Cl", "count": 4, "distances_Å": {"Mo–Cl": 2.303}, "bond_order": 0.89, "relaxed_force_constant_N_per_m": 189, "ligand's_intrinsic_charge_e": -0.27}, {"ligand": "NH2", "count": 1, "distances_Å": {"Mo–N": 1.928}, "bond_order": 1.18, "relaxed_force_constant_N_per_m": 316, "ligand's_intrinsic_charge_e": -0.03}], "angles_degrees": {"Cl–Mo–Cl": [85, 87, 89, 95, 108, 162, 165], "Cl–Mo–N": [79, 84, 96, 168]}, "centre's_charge_e": {"intrinsic": 1.33, "Bader": 2.35}, "dipole_moment_D": 3.44, "highest_filled_level_eV": -8.43, "orbital_gap_eV": 3.16, "zero_point_energy_kJ_per_mol": 87.9, "entropy_at_298_K_J_per_mol_K": 435, "strongest_harmonic_infrared_bands_[cm⁻¹,km/mol]": [[380, 182], [391, 201], [699, 107], [1531, 85], [3546, 92]], "atoms_Å": "Mo 0.000 0.000 0.000; Cl 1.632 1.460 -0.636; Cl -1.865 0.379 -1.297; Cl -1.131 -1.673 1.090; Cl -0.839 1.687 1.310; Cl 0.676 -1.334 -1.740; N 1.330 -0.598 1.260; H 2.251 -0.183 1.316; H 1.187 -1.340 1.931"}}, {"species": "HCl", "name": "hydrogen chloride", "formula": "HCl", "smiles": "Cl", "spin": "singlet"}], "run_times": ["search over shapes, conformers and spins, with the learned potential OrbMol-v2, 4 runs (2 to 9 atoms): 9 to 39 s each on 4 vCPUs (AMD EPYC).", "PBE0-D3(BJ) relaxations and vibrations, in the DFT code, 2 runs (7 to 9 atoms): 296 to 336 s each on 8 vCPUs (AMD EPYC).", "single points in four functionals, with PBE0's charges and bond orders, in the DFT code, 3 runs (7 to 11 atoms): 138 to 449 s each on 8 vCPUs (AMD EPYC).", "PBE0-D3(BJ) relaxations and vibrations, in the DFT code, 2 runs (2 to 4 atoms): 4 to 7 s each on 4 vCPUs (AMD EPYC).", "single points in four functionals, with PBE0's charges and bond orders, in the DFT code, 2 runs (2 to 4 atoms): 8 to 15 s each on 4 vCPUs (AMD EPYC).", "PBE0 single points without and with spin–orbit coupling, in the DFT code, 5 runs (2 to 11 atoms): 3 to 478 s each on 4 vCPUs (AMD EPYC).", "CCSD(T) in a triple-zeta basis, and MP2 in a quadruple-zeta one, in the DFT code, 3 runs (7 to 11 atoms): 135 to 561 s each on 16 vCPUs (AMD EPYC).", "CCSD(T) in a triple-zeta basis, and MP2 in a quadruple-zeta one, in the DFT code, 2 runs (2 to 4 atoms): 3 s each on 4 vCPUs (AMD EPYC).", "search for the saddle point, with the learned potential OrbMol-v2 (11 atoms): 142 s on 4 vCPUs (AMD EPYC).", "PBE0-D3(BJ) saddle search and vibrations, in the DFT code (11 atoms): 1,080 s on 8 vCPUs (AMD EPYC)."]}